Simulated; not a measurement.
{"formula": "C2H9N2O5PTi", "space_group": "P2_1/c", "property": "orbital make-up of the electronic states", "method": {"name": "r²SCAN+U+rVV10 (U = 1.4 eV on Ti), with Löwdin's projections of the states", "program": "our DFT code", "known_error": "In our tests on eleven compounds of Cr to Ni, VASP's U, which acts on other orbitals than our DFT code's, gave the d states 1 to 9 points more of the valence edge, in one made the lowest empty state another band's, and moved the d states' centre up by up to 0.4 eV and the anion's p down by up to 0.6 in the five where those were compared, while another choice of orbitals often changes a share by 10 to 60% of itself."}, "notes": ["Our DFT code projects the states on free atoms' orbitals, made orthogonal by Löwdin's method, and our own script averages over energy, so counts and shares are approximate.", "A shell's centre is the mean energy of the middle 80% of its filled states, over all its element's atoms, and its marks are the means around their 10% and 90% points. Its count includes its share of the bonds, so a formally empty shell has one too.", "What a shell has below the lowest energy that is counted, as in the 2s bands of N, O and F, is left out, so its count can be short.", "Energies are from the valence-band top, and states are counted down to −12 eV. A shell may have gaps between its marks, so its centre is a mean and needn't be a level. Weight in a distant band can pull a mark far out, and the centre too.", "The U lowers the filled states of the shell that it acts on and raises the empty ones, so these figures depend on its size.", "The shares of the highest filled and the lowest empty state are means over any states that are degenerate with them. Those within 0.3 eV can differ, since a flatter band nearby can outweigh that state.", "The rest of the states lies in shells that aren't named, such as most elements' outer s, or in no orbital, as between the atoms. Most metals' empty p shells aren't projected on, so their neighbours' counts and shares take in part of that weight.", "The remaining notes are on the crystal's structure and ground state.", "In our tests on oxides, the gap in r²SCAN with a U missed measured ones by 0.5 eV on average, and was about as often too wide as too narrow."], "values": {"filled_shells": {"N 2p": {"electrons_per_atom": 4.0, "centre_eV": -5.73, "lower_mark_eV": -8.6, "upper_mark_eV": -1.4}, "H 1s": {"electrons_per_atom": 0.6, "centre_eV": -5.67, "lower_mark_eV": -9.5, "upper_mark_eV": -2.6}, "Ti 3d": {"electrons_per_atom": 1.9, "centre_eV": -2.58, "lower_mark_eV": -5.9, "upper_mark_eV": -0.7}, "C 2p": {"electrons_per_atom": 2.9, "centre_eV": -4.94, "lower_mark_eV": -8.4, "upper_mark_eV": -2.3}, "P 3p": {"electrons_per_atom": 1.0, "centre_eV": -4.95, "lower_mark_eV": -6.0, "upper_mark_eV": -2.6}, "O 2p": {"electrons_per_atom": 5.0, "centre_eV": -2.36, "lower_mark_eV": -5.9, "upper_mark_eV": -0.4}}, "shares_within_0.3_eV_of_the_valence_band_top_percent": {"O 2p": 85, "N 2p": 7, "Ti 3d": 3, "C 2p": 1, "H 1s": 1, "the rest": 2}, "shares_within_0.3_eV_of_the_conduction_band_bottom_percent": {"Ti 3d": 87, "O 2p": 8, "P 3p": 1, "H 1s": 1, "the rest": 2}, "shares_of_the_highest_filled_state_percent": {"O 2p": 78, "N 2p": 15, "Ti 3d": 2, "C 2p": 1, "H 1s": 1, "the rest": 3}, "shares_of_the_lowest_empty_state_percent": {"Ti 3d": 90, "O 2p": 6, "P 3p": 1, "C 2p": 1, "the rest": 2}}, "structure": {"cell": {"a": 9.211, "b": 7.218, "c": 9.914, "beta": 100.44}, "sites": [["N", "4e", 0.0058, 0.2158, 0.1212], ["N", "4e", 0.3507, 0.5959, 0.0733], ["H", "4e", 0.0382, 0.5824, 0.3706], ["H", "4e", 0.0699, 0.2549, 0.2144], ["H", "4e", 0.0687, 0.2074, 0.0453], ["H", "4e", 0.0732, 0.5098, 0.9028], ["H", "4e", 0.1482, 0.6325, 0.1358], ["H", "4e", 0.1901, 0.6671, 0.8381], ["H", "4e", 0.2232, 0.6667, 0.5748], ["H", "4e", 0.3387, 0.044, 0.5621], ["H", "4e", 0.3998, 0.6369, -0.0065], ["Ti", "4e", 0.4891, 0.137, 0.2323], ["C", "4e", 0.118, 0.6503, 0.9133], ["C", "4e", 0.2059, 0.6852, 0.0565], ["P", "4e", 0.289, 0.1319, 0.9135], ["O", "4e", 0.1201, 0.1251, 0.8731], ["O", "4e", 0.328, 0.1511, 0.0708], ["O", "4e", 0.3442, 0.1943, 0.3489], ["O", "4e", 0.3582, 0.5463, 0.3686], ["O", "4e", 0.4501, 0.6324, 0.7709]], "relaxed_in": "r²SCAN+U+rVV10 (U = 1.4 eV on Ti)", "starting_structure": "a measured one from the Crystallography Open Database"}, "ground_state": {"method": "r²SCAN+U+rVV10", "program": "our DFT code", "energy_above_hull_meV_per_atom": 38, "magnetic_order": "none"}, "run_times": {"this_property": ["Our DFT code, r²SCAN+U+rVV10 single point with density of states (80 atoms, 36 k-points, 288-point k-mesh for the density of states): 4.2 min on 16 vCPUs (Intel Xeon)."]}}